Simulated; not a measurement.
{"molecule": "TaCl5(py)", "what": "The cross section and rate for the ionisation of pentachloro(pyridine)tantalum by electrons, with its polarisability, in the gas", "formula": "C5H5Cl5NTa", "ligands": {"py": "pyridine"}, "about": "Each species is calculated as one molecule in vacuum, in its lowest form found. Molecules are chosen to fill series, and some have never been made.", "series": ["The ions of MCl5(py), in the gas", "The ions of TaCl5L (L neutral), in the gas"], "method": {"structure": "The lowest form found of the neutral, a singlet, from starts that the learned potential OrbMol-v2 proposed. It was relaxed in ωB97X-D3(BJ), in PySCF.", "cross_section": "The binary-encounter-Bethe (BEB) model of Kim and Rudd (Phys. Rev. A 50, 3954), a formula with no fitted constant, on the binding and kinetic energies of Hartree–Fock orbitals from PySCF 2.15.1. Those are in def2-TZVP. The level with the largest share (98%) of the orbital that ωB97X-D3(BJ)'s ion lacks is moved to ωB97M-V's vertical ionisation energy, as is any that lies above that, and the others keep Hartree–Fock's energies, which are often too deep. The rates depend strongly on those levels, so they're rougher than the peak. It's the total over all the ions that a collision gives, but leaves out excitation followed by autoionisation. Orbitals of like energies are listed together. Atoms beyond Ne have that basis uncontracted, and SBKJC core potentials, after Huo and Kim (Chem. Phys. Lett. 319, 576). Ionisation from those cores is left out.", "on_G₀W₀'s_levels": "The same sum, on ωB97X-D3(BJ)'s orbitals in that basis, with their binding energies from PySCF's G₀W₀ (density-fitted, by analytic continuation), and with no level moved. Each estimates a band of the photoelectron spectrum, without spin–orbit coupling, though beyond about 20 eV a real band often breaks up into satellites. Levels that DFT puts deeper than 40 eV only keep DFT's energies, and are marked so. A level's make-up is Löwdin's, in the free atoms' orbitals.", "dipole_and_polarisability": "ωB97M-V without its VV10 term, in PySCF, with all electrons in x2c-TZVPPall and diffuse functions. The polarisability is the electronic part alone, from the dipole in small static fields."}, "checks_against_measurements": ["On 1 measured peak cross section of a transition metal's compound, BEB on Hartree–Fock's levels is off by 0.30 Å² (2.0%), but that is too few to judge. BEB on G₀W₀'s levels is off by 9.7%.", "The rates, and the cross sections away from the peak, aren't checked.", "On 23 measured first photoelectron bands of transition metals' compounds (mostly closed shells), G₀W₀ is off by a mean of 0.25 eV (2.6%) and at most 0.7 eV, which passes the limit of 5% that was set beforehand. Their deeper levels aren't checked.", "On 16 measured polarisabilities (of hydrides, halides, three metallocenes and OsO4), ωB97M-V is off by a mean of 0.31 Å³ (3.6%), which passes the limit of 6% that was set beforehand, as do its trends. It had no case like this one, so this counts as unchecked."], "vertical_ionisation_energy_eV": {"ωB97M-V": 10.38, "PBE0-D3(BJ)": 9.83, "r²SCAN-D4": 9.49, "B2GP-PLYP-D3(BJ)": 10.46}, "Hartree–Fock_orbitals_[binding_eV,kinetic_eV,electrons]": [[10.6, 29.2, 2, "moved to the ionisation energy"], [11.4, 25.9, 2], [11.6, 31.4, 2], [12.1, 25.2, 6], [12.4, 24.5, 4], [12.5, 28.5, 2], [13.7, 24.7, 4], [13.9, 36.0, 2], [14.1, 21.9, 4], [14.6, 21.3, 2], [15.2, 30.6, 2], [15.3, 26.8, 2], [15.4, 37.9, 2], [15.8, 24.2, 2], [16.6, 29.1, 2], [17.6, 34.3, 4], [18.9, 35.1, 2], [19.4, 42.2, 2], [21.1, 27.6, 2], [24.7, 42.3, 4], [28.9, 18.8, 2], [29.2, 15.8, 6], [29.5, 41.3, 2], [30.0, 15.1, 2], [30.9, 43.3, 2], [36.1, 49.5, 2], [53.4, 46.8, 6], [92.5, 36.3, 2], [307.6, 435.9, 10], [425.7, 601.9, 2]], "BEB_cross_section_Å²": {"12 eV": 0.301, "15 eV": 3.17, "20 eV": 9.97, "30 eV": 19.6, "50 eV": 27.9, "70 eV": 29.6, "100 eV": 28.9, "200 eV": 22.9, "500 eV": 13.4, "1000 eV": 8.1}, "its_peak": {"eV": 74, "Å²": 29.7}, "BEB_rate_coefficient_for_Maxwellian_electrons_m³_per_s": {"kT = 2 eV": {"value": 4.4e-16, "with_the_methods'_highest_and_lowest_ionisation_energies": [4.4e-16, 5.2e-16]}, "kT = 3 eV": {"value": 4.5e-15, "with_the_methods'_highest_and_lowest_ionisation_energies": [4.5e-15, 4.9e-15]}, "kT = 5 eV": {"value": 3.4e-14, "with_the_methods'_highest_and_lowest_ionisation_energies": [3.4e-14, 3.5e-14]}, "kT = 10 eV": {"value": 1.9e-13, "with_the_methods'_highest_and_lowest_ionisation_energies": [1.9e-13, 2e-13]}}, "on_G₀W₀'s_levels": {"G₀W₀_levels_[binding_eV,kinetic_eV,electrons,make-up]": [[10.5, 26.5, 2, "97% Cl 3p"], [10.5, 30.4, 2, "73% C 2p, 25% Cl 3p"], [11.1, 26.1, 8, "95% Cl 3p"], [11.3, 31.2, 2, "77% Cl 3p"], [11.4, 24.4, 2, "77% Cl 3p, 22% C 2p"], [11.6, 31.5, 2, "47% C 2p, 32% Cl 3p"], [12.5, 24.9, 4, "90% Cl 3p"], [12.5, 36.3, 2, "42% Cl 3p, 24% C 2p"], [12.9, 22.8, 4, "70% Cl 3p, 21% Ta 5d"], [13.2, 21.8, 2, "74% Cl 3p, 23% Ta 5d"], [13.7, 28.7, 4, "62% Cl 3p, 21% Ta 5d"], [14.1, 38.2, 2, "59% C 2p, 28% H 1s"], [14.2, 24.3, 2, "72% Cl 3p"], [15.0, 30.3, 2, "54% C 2p, 36% N 2p"], [15.8, 34.9, 4, "54% C 2p"], [17.1, 35.7, 2, "40% C 2p, 37% H 1s"], [17.3, 42.5, 2, "74% C 2p"], [18.9, 27.7, 2, "51% C 2p, 23% H 1s"], [21.6, 43.1, 4, "42% C 2p, 29% C 2s"], [24.2, 19.6, 2, "87% Cl 3s"], [24.3, 15.9, 6, "89% Cl 3s"], [25.0, 15.7, 2, "78% Cl 3s"], [25.3, 41.5, 2, "52% C 2s"], [26.3, 43.9, 2, "53% C 2s, 26% C 2p"], [30.4, 50.2, 2, "39% N 2s, 32% C 2s"], [48.0, 46.7, 6, "98% Ta 5p", "DFT's"], [82.6, 36.7, 2, "98% Ta 5s", "DFT's"], [281.5, 435.4, 10, "99% C 1s", "DFT's"], [394.4, 601.3, 2, "100% N 1s", "DFT's"]], "BEB_cross_section_Å²": {"12 eV": 0.997, "15 eV": 5.47, "20 eV": 13.7, "30 eV": 24.9, "50 eV": 33.5, "70 eV": 35.0, "100 eV": 33.7, "200 eV": 26.2, "500 eV": 15.2, "1000 eV": 9.13}, "its_peak": {"eV": 70, "Å²": 35.0}, "BEB_rate_coefficient_for_Maxwellian_electrons_m³_per_s": {"kT = 2 eV": 7.6e-16, "kT = 3 eV": 6.9e-15, "kT = 5 eV": 4.8e-14, "kT = 10 eV": 2.5e-13}, "agreement": "Its first level, at 10.46 eV, is 1% above ωB97M-V's vertical ionisation energy. Its peak is 18% above that on Hartree–Fock's levels, and its rate at kT = 3 eV is 55% above theirs."}, "in_ωB97M-V": {"dipole_moment_D": 6.83, "mean_polarisability_Å³": 26.9}, "atoms_in_ωB97X-D3(BJ)_Å": "Ta 0.000 0.000 0.000; Cl -1.395 -1.486 -1.127; Cl -1.042 1.773 -1.093; Cl 1.763 -0.175 -1.419; Cl 0.636 -1.735 1.418; Cl 0.988 1.525 1.457; C -1.631 0.143 2.798; C -2.682 0.246 3.701; C -3.979 0.391 3.212; C -4.172 0.428 1.832; C -3.068 0.319 0.996; N -1.820 0.180 1.469; H -0.602 0.027 3.137; H -2.474 0.211 4.772; H -4.827 0.474 3.897; H -5.167 0.541 1.396; H -3.175 0.342 -0.088", "run_times": ["ωB97X-D3(BJ) relaxations of a neutral species, with its vibrations, and its single points in four functionals and with spin–orbit coupling, and its ions at that structure, its Hartree–Fock orbitals and its dipole in small fields, in PySCF (17 atoms): 1,653 s on 16 vCPUs (AMD EPYC).", "ωB97X-D3(BJ) single points of a neutral and its cation, with the neutral's Hartree–Fock orbitals and G0W0 levels, in PySCF (17 atoms): 908 s on 16 vCPUs (Intel Xeon)."]}